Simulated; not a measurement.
{"material": "amorphous Mg₀.₆Al₀.₄O₁.₂ on monolayer MoS₂", "family": "amorphous insulators on monolayer channels", "design": {"channel": "MoS2", "host": "Mg", "guest": "Al", "share": 0.4, "nitrogen": 0}, "what": "one periodic stack of amorphous Mg₀.₆Al₀.₄O₁.₂ and monolayer MoS₂, with two interfaces", "formula": "Al26Mg39Mo12H8O82S24", "method": "A stack is periodic, with one perfect trigonal prismatic sheet of 12 formula units between the two faces of a film of the insulator. The film was melted and quenched alone by the learned potential PET-MAD, with every mass set to 25 u, and four hydrogens on each face, which extra anions balance (two H₂O in an oxide). Restraints kept it within 21 Å, the anions apart, and each hydrogen on an anion near its face. That potential, with D3's dispersion, laid the sheet on the film and set the stack's height. Then r²SCAN+rVV10 relaxed its atoms for up to about eight steps at Γ, and r²SCAN at one other k-point lined up the sheet and the film's middle by the potentials at their atoms. The insulator's edges are medians over 6 cells of the glass alone, which PET-MAD quenched and r²SCAN relaxed. They are from PBE0 with 1/ε∞ of exact exchange, in one snapshot of PET-MAD's zero-point and 300 K vibrations. The sheet is cut from the 2H crystal, as r²SCAN+rVV10 relaxes that. Its edges are the free sheet's in HSE06, each moved as spin–orbit coupling moves r²SCAN's. The code is our DFT code, but for the crystal, the spin–orbit shifts and the glass's ε∞, which are VASP's.", "check_against_measurements": {"summary": "This method failed its check, against 20 barriers for holes by photoemission on MoS₂ and WS₂ of one or more layers. A change of insulator was 1.31 eV off (root mean square), where 0.5 was allowed and predicting no change gives 1.28. The values were 1.0 eV off, and the worst, one each of TiO₂ and ZnO, 2.5 eV. Three changes of channel on silica were 0.95 eV off, against 0.57. Six conduction edges by internal photoemission were from 0.4 eV too low to 1.4 eV too high. These figures are from before hydrogen was tethered to the anions in the melt. The channel's gap, which the barrier for electrons subtracts, is unchecked, as are the density, the permittivity and the bonds.", "properties": {}}, "caveats": ["The barriers rest on the dipoles of the film's faces, which the potential and the assumed amount of hydrogen set, and the standard errors leave that out. The potential feels no long-range field, and nothing keeps a film unpolarised. So a stack's barriers are for the film's middle, between faces whose own can differ by 2 eV. An insulator that is grown on a sheet may meet it quite differently, and its screening of the sheet's gap isn't included.", "A stack has a gap if r²SCAN gives it over 0.3 eV at its one k-point. The others are averaged in, and the mean is unsound if they are the majority.", "By our own rule, a cell is partly crystallised if its cations' strongest Bragg peak is over half a perfect crystal's. Glassy ones have 0.15 to 0.4 of it, and some lie between.", "The hybrid's gaps of these glasses can miss those of real films by about 2 eV either way. Silica's is 9.9 eV against a measured 8.9 (Afanas'ev and Stesmans, 2000).", "The quick quench leaves defects in some films, such as molecules of water, or silicon with under four anions."], "this_stack": {"electron_barrier_ev": 3.042, "hole_barrier_ev": 1.268, "r2scan_gap_at_one_k_point_ev": 0.918}, "mean_of_all_stacks": {"electron_barrier_ev": 2.762, "hole_barrier_ev": 1.548, "percent_with_a_gap": 100.0}, "partly_crystallised": false, "strongest_bragg_peak_of_the_cations": 0.395, "closest_pair_across_without_hydrogen": {"atoms": "S–O", "angstrom": 2.81}, "hydrogens_on_no_anion": 0, "oxygens_with_two_or_more_hydrogens": 1, "quench_ps": 15.0, "structure_from_learned_potential": {"lattice_angstrom": [[11.0, 0.0, 0.0], [-5.5, 9.526, 0.0], [0.0, 0.0, 26.534]], "sites_fractional": [["Mo", 0.1549, 0.6471, 0.0704], ["S", 0.8227, 0.3159, 0.011], ["S", 0.8208, 0.3137, 0.1284], ["Mo", 0.3216, 0.9818, 0.0685], ["S", 0.9892, 0.6459, 0.0117], ["S", 0.9889, 0.6501, 0.1286], ["Mo", 0.1536, 0.149, 0.0682], ["S", 0.8193, 0.8142, 0.0112], ["S", 0.8226, 0.8161, 0.1285], ["Mo", 0.3206, 0.4805, 0.0702], ["S", 0.986, 0.1482, 0.0106], ["S", 0.9885, 0.1476, 0.1279], ["Mo", 0.4885, 0.8146, 0.0703], ["S", 0.1547, 0.4813, 0.0117], ["S", 0.1533, 0.48, 0.1292], ["Mo", 0.4887, 0.3166, 0.0686], ["S", 0.154, 0.9811, 0.0099], ["S", 0.1518, 0.9828, 0.1259], ["Mo", 0.6552, 0.6484, 0.0706], ["S", 0.3218, 0.317, 0.0105], ["S", 0.3204, 0.3125, 0.1273], ["Mo", 0.8208, 0.9815, 0.0698], ["S", 0.4884, 0.648, 0.0121], ["S", 0.4876, 0.6464, 0.1295], ["Mo", 0.6559, 0.1483, 0.0689], ["S", 0.3217, 0.8127, 0.0111], ["S", 0.3216, 0.8146, 0.1277], ["Mo", 0.8219, 0.4812, 0.0702], ["S", 0.4895, 0.1494, 0.01], ["S", 0.4911, 0.1523, 0.1259], ["Mo", 0.9867, 0.8139, 0.0689], ["S", 0.6571, 0.4843, 0.0112], ["S", 0.6544, 0.4809, 0.1285], ["Mo", 0.9877, 0.3141, 0.07], ["S", 0.654, 0.9798, 0.011], ["S", 0.6548, 0.9829, 0.1283], ["Mg", 0.1782, 0.7011, 0.4068], ["Mg", 0.6688, 0.9587, 0.4844], ["O", 0.2643, 0.8449, 0.5663], ["Al", 0.435, 0.9741, 0.3291], ["O", 0.9064, 0.1595, 0.3759], ["Mg", 0.7303, 0.6699, 0.7592], ["O", 0.7547, 0.3077, 0.3924], ["O", 0.4276, 0.3098, 0.5778], ["O", 0.0465, 0.8757, 0.274], ["O", 0.6108, 0.7503, 0.7892], ["Al", 0.3291, 0.3076, 0.7583], ["Al", 0.3721, 0.962, 0.6127], ["O", 0.6264, 0.9292, 0.4151], ["Mg", 0.8257, 0.363, 0.6004], ["Al", 0.6081, 0.3482, 0.7503], ["O", 0.6455, 0.5717, 0.5323], ["Mg", 0.1481, 0.5588, 0.6125], ["Mg", 0.0971, 0.4542, 0.2529], ["Mg", 0.086, 0.7937, 0.705], ["O", 0.2051, 0.7332, 0.4794], ["O", 0.2172, 0.3449, 0.389], ["Al", 0.0597, 0.9866, 0.7821], ["O", 0.9654, 0.2337, 0.7433], ["Mg", 0.0647, 0.5353, 0.5073], ["Mg", 0.8284, 0.6311, 0.4848], ["Mg", 0.9642, 0.2234, 0.5079], ["Al", 0.1494, 0.0197, 0.314], ["O", 0.888, 0.3287, 0.6669], ["Mg", 0.9566, 0.148, 0.3007], ["O", 0.1678, 0.4243, 0.6573], ["Al", 0.3143, 0.7664, 0.6914], ["O", 0.3486, 0.4722, 0.7596], ["O", 0.7779, 0.8467, 0.714], ["Mg", 0.1407, 0.5128, 0.8226], ["O", 0.1591, 0.7066, 0.6563], ["O", 0.0913, 0.3271, 0.8451], ["Al", 0.9318, 0.5317, 0.7725], ["Mg", 0.1813, 0.8871, 0.5055], ["O", 0.2659, 0.5889, 0.553], ["O", 0.4179, 0.6905, 0.709], ["Mg", 0.7037, 0.4641, 0.3742], ["O", 0.8839, 0.486, 0.4782], ["Mg", 0.4885, 0.2318, 0.6446], ["Mg", 0.79, 0.5738, 0.6734], ["O", 0.6258, 0.4987, 0.7197], ["O", 0.3749, 0.6409, 0.4388], ["O", 0.9629, 0.7539, 0.9166], ["Al", 0.4273, 0.6525, 0.7762], ["Mg", 0.2599, 0.8265, 0.8122], ["Al", 0.9978, 0.5877, 0.3232], ["Mg", 0.4734, 0.027, 0.7538], ["O", 0.0204, 0.6103, 0.8307], ["O", 0.3233, 0.9943, 0.2134], ["Al", 0.4777, 0.7751, 0.3964], ["Mg", 0.0333, 0.3642, 0.3887], ["O", 0.1168, 0.5447, 0.3569], ["O", 0.7725, 0.3719, 0.7703], ["O", 0.9927, 0.818, 0.5323], ["O", 0.5413, 0.4559, 0.3369], ["O", 0.1067, 0.6349, 0.2684], ["O", 0.31, 0.2681, 0.6925], ["Mg", 0.3709, 0.491, 0.6797], ["O", 0.6546, 0.0054, 0.7415], ["Mg", 0.4625, 0.1785, 0.5351], ["O", 0.019, 0.0689, 0.6439], ["Mg", 0.2151, 0.1973, 0.5134], ["Al", 0.2748, 0.4563, 0.4434], ["O", 0.098, 0.8868, 0.8226], ["O", 0.327, 0.0469, 0.3123], ["O", 0.8255, 0.9731, 0.2673], ["O", 0.2832, 0.8557, 0.7384], ["Al", 0.9293, 0.9152, 0.4967], ["O", 0.4926, 0.694, 0.3419], ["O", 0.1492, 0.1751, 0.3011], ["O", 0.0305, 0.0944, 0.4767], ["O", 0.7774, 0.8993, 0.5216], ["O", 0.3691, 0.4028, 0.4861], ["O", 0.9103, 0.0088, 0.7993], ["O", 0.8138, 0.4868, 0.3105], ["Mg", 0.1865, 0.8306, 0.2506], ["O", 0.5305, 0.1107, 0.5909], ["Al", 0.5511, 0.4453, 0.4806], ["O", 0.0931, 0.9692, 0.72], ["O", 0.6204, 0.2571, 0.2526], ["Mg", 0.3207, 0.4442, 0.5629], ["Mg", 0.4082, 0.1701, 0.2492], ["O", 0.801, 0.675, 0.8285], ["Mg", 0.0696, 0.138, 0.4034], ["O", 0.1775, 0.1715, 0.7904], ["Mg", 0.7638, 0.2146, 0.7244], ["O", 0.5654, 0.2009, 0.7105], ["Al", 0.9339, 0.805, 0.3829], ["Al", 0.6102, 0.6381, 0.3272], ["Al", 0.3355, 0.7567, 0.5272], ["O", 0.2905, 0.08, 0.5006], ["O", 0.0159, 0.7047, 0.3728], ["O", 0.8437, 0.2014, 0.5714], ["O", 0.6858, 0.4269, 0.6222], ["O", 0.0677, 0.9788, 0.3729], ["Al", 0.7488, 0.3224, 0.46], ["O", 0.289, 0.0441, 0.6417], ["Al", 0.9721, 0.731, 0.8532], ["O", 0.9354, 0.3058, 0.2826], ["O", 0.5205, 0.8604, 0.5357], ["Mg", 0.3054, 0.659, 0.3113], ["O", 0.4304, 0.3522, 0.2462], ["O", 0.7639, 0.165, 0.4662], ["Mg", 0.6298, 0.7535, 0.5645], ["O", 0.2667, 0.2386, 0.8859], ["O", 0.462, 0.2961, 0.7901], ["Mg", 0.034, 0.7367, 0.5924], ["O", 0.6157, 0.0853, 0.339], ["O", 0.3948, 0.8531, 0.2758], ["Mg", 0.0083, 0.2283, 0.6142], ["Al", 0.8689, 0.8977, 0.6537], ["O", 0.8941, 0.8043, 0.4453], ["Mg", 0.5963, 0.8552, 0.6822], ["O", 0.9882, 0.5403, 0.5766], ["O", 0.4503, 0.8915, 0.6517], ["O", 0.3571, 0.8291, 0.3715], ["Mg", 0.7577, 0.278, 0.3082], ["Mg", 0.8439, 0.8069, 0.271], ["Al", 0.7294, 0.114, 0.3948], ["Al", 0.1789, 0.0955, 0.6715], ["O", 0.9092, 0.652, 0.7361], ["Al", 0.5769, 0.4736, 0.5886], ["O", 0.6429, 0.6401, 0.2591], ["Mg", 0.6309, 0.4468, 0.2698], ["Al", 0.7408, 0.9211, 0.7683], ["O", 0.9106, 0.7623, 0.6418], ["O", 0.0952, 0.4022, 0.4635], ["O", 0.0725, 0.5135, 0.7497], ["O", 0.5935, 0.3068, 0.4876], ["Mg", 0.4488, 0.529, 0.2289], ["O", 0.3201, 0.6824, 0.8158], ["Al", 0.0264, 0.2027, 0.7994], ["O", 0.4057, 0.0196, 0.8221], ["O", 0.2892, 0.5038, 0.2688], ["O", 0.7174, 0.8949, 0.6231], ["O", 0.4922, 0.5652, 0.6128], ["Mg", 0.6621, 0.0277, 0.5863], ["Mg", 0.3183, 0.3604, 0.3146], ["O", 0.6693, 0.5358, 0.434], ["Mg", 0.3465, 0.1478, 0.8381], ["Al", 0.0395, 0.3855, 0.7049], ["O", 0.1333, 0.2803, 0.557], ["O", 0.7879, 0.7413, 0.343], ["H", 0.3211, 0.9945, 0.1775], ["H", 0.434, 0.8928, 0.2434], ["H", 0.6601, 0.2497, 0.2212], ["H", 0.7299, 0.9526, 0.2694], ["H", 0.7405, 0.6844, 0.8524], ["H", 0.0228, 0.8428, 0.9321], ["H", 0.283, 0.2635, 0.9212], ["H", 0.2049, 0.276, 0.8726]]}, "structure_after_r2scan": {"lattice_angstrom": [[11.0, 0.0, 0.0], [-5.5, 9.526, 0.0], [0.0, 0.0, 26.534]], "sites_fractional": [["Mo", 0.1261, 0.6413, 0.0688], ["S", 0.7945, 0.3088, 0.0089], ["S", 0.792, 0.3071, 0.127], ["Mo", 0.2938, 0.9756, 0.0673], ["S", 0.9598, 0.6394, 0.0096], ["S", 0.9588, 0.6414, 0.1274], ["Mo", 0.1257, 0.1429, 0.0673], ["S", 0.7923, 0.8073, 0.0091], ["S", 0.7941, 0.8083, 0.1271], ["Mo", 0.2924, 0.4741, 0.0689], ["S", 0.9582, 0.1417, 0.0089], ["S", 0.9597, 0.1412, 0.1271], ["Mo", 0.4594, 0.8082, 0.0689], ["S", 0.1265, 0.475, 0.01], ["S", 0.1252, 0.4741, 0.1282], ["Mo", 0.4604, 0.3096, 0.0671], ["S", 0.1261, 0.9756, 0.0091], ["S", 0.1236, 0.9751, 0.1248], ["Mo", 0.6272, 0.6414, 0.0686], ["S", 0.2928, 0.3101, 0.0088], ["S", 0.2931, 0.3062, 0.1268], ["Mo", 0.7929, 0.9744, 0.0682], ["S", 0.4593, 0.6412, 0.0103], ["S", 0.4601, 0.6403, 0.1283], ["Mo", 0.6272, 0.1417, 0.0671], ["S", 0.2929, 0.8071, 0.0094], ["S", 0.2927, 0.8093, 0.1269], ["Mo", 0.7932, 0.4745, 0.0681], ["S", 0.4603, 0.1421, 0.0081], ["S", 0.463, 0.1451, 0.1248], ["Mo", 0.9584, 0.8063, 0.0674], ["S", 0.628, 0.4767, 0.0088], ["S", 0.6263, 0.4736, 0.1269], ["Mo", 0.9594, 0.3077, 0.0685], ["S", 0.6255, 0.9727, 0.0091], ["S", 0.627, 0.9762, 0.1271], ["Mg", 0.1882, 0.7111, 0.406], ["Mg", 0.6795, 0.9657, 0.4845], ["O", 0.2737, 0.8442, 0.5673], ["Al", 0.4486, 0.9811, 0.3274], ["O", 0.9174, 0.171, 0.3751], ["Mg", 0.7414, 0.6667, 0.7581], ["O", 0.7451, 0.2971, 0.3936], ["O", 0.4308, 0.3121, 0.5727], ["O", 0.0574, 0.8856, 0.2737], ["O", 0.6158, 0.7427, 0.7892], ["Al", 0.3311, 0.3008, 0.7579], ["Al", 0.3855, 0.9623, 0.6127], ["O", 0.6334, 0.938, 0.4151], ["Mg", 0.8291, 0.363, 0.6027], ["Al", 0.6089, 0.3398, 0.7587], ["O", 0.6525, 0.5752, 0.5337], ["Mg", 0.1521, 0.556, 0.6106], ["Mg", 0.1082, 0.463, 0.2541], ["Mg", 0.0878, 0.783, 0.7059], ["O", 0.2179, 0.7389, 0.4787], ["O", 0.2244, 0.3508, 0.3898], ["Al", 0.0561, 0.9883, 0.7797], ["O", 0.9564, 0.2356, 0.7378], ["Mg", 0.0739, 0.5406, 0.5058], ["Mg", 0.8362, 0.6332, 0.4813], ["Mg", 0.9788, 0.2262, 0.5118], ["Al", 0.1621, 0.03, 0.3136], ["O", 0.8781, 0.3843, 0.6772], ["Mg", 0.9773, 0.1592, 0.3], ["O", 0.1533, 0.415, 0.6581], ["Al", 0.3214, 0.7638, 0.6916], ["O", 0.3547, 0.4663, 0.7593], ["O", 0.7844, 0.8429, 0.7143], ["Mg", 0.1491, 0.5074, 0.8257], ["O", 0.1634, 0.6965, 0.6579], ["O", 0.0804, 0.3159, 0.8441], ["Al", 0.9362, 0.5317, 0.78], ["Mg", 0.1921, 0.8898, 0.5074], ["O", 0.273, 0.5898, 0.5518], ["O", 0.4207, 0.6841, 0.7098], ["Mg", 0.6939, 0.4486, 0.3738], ["O", 0.9, 0.4953, 0.4713], ["Mg", 0.4996, 0.2319, 0.6498], ["Mg", 0.8047, 0.5373, 0.6788], ["O", 0.6352, 0.4866, 0.7243], ["O", 0.3858, 0.6449, 0.4371], ["O", 0.9913, 0.7833, 0.9185], ["Al", 0.4332, 0.6445, 0.7764], ["Mg", 0.2681, 0.8097, 0.8136], ["Al", 0.0041, 0.594, 0.3237], ["Mg", 0.4771, 0.0184, 0.7575], ["O", 0.0403, 0.6304, 0.8348], ["O", 0.3152, 0.0058, 0.2123], ["Al", 0.4888, 0.7806, 0.3957], ["Mg", 0.042, 0.3731, 0.3929], ["O", 0.1207, 0.5476, 0.3569], ["O", 0.7746, 0.371, 0.7818], ["O", 0.0011, 0.8198, 0.5326], ["O", 0.5425, 0.4563, 0.331], ["O", 0.1137, 0.6416, 0.2684], ["O", 0.3155, 0.2634, 0.6916], ["Mg", 0.3652, 0.4829, 0.6798], ["O", 0.6549, 0.9989, 0.7419], ["Mg", 0.4775, 0.1808, 0.5366], ["O", 0.0277, 0.0551, 0.6433], ["Mg", 0.2349, 0.2002, 0.5163], ["Al", 0.286, 0.4622, 0.4446], ["O", 0.1122, 0.9139, 0.8256], ["O", 0.3382, 0.0528, 0.3132], ["O", 0.8438, 0.9862, 0.2659], ["O", 0.2886, 0.8477, 0.7401], ["Al", 0.9403, 0.9187, 0.4971], ["O", 0.5039, 0.6993, 0.3409], ["O", 0.1771, 0.1905, 0.2964], ["O", 0.0458, 0.0984, 0.4789], ["O", 0.7895, 0.9071, 0.5214], ["O", 0.3789, 0.4063, 0.4853], ["O", 0.9081, 0.0107, 0.7971], ["O", 0.8197, 0.4857, 0.3118], ["Mg", 0.1998, 0.8408, 0.2538], ["O", 0.5448, 0.1113, 0.5924], ["Al", 0.5597, 0.4466, 0.4827], ["O", 0.1021, 0.9624, 0.7205], ["O", 0.6228, 0.255, 0.2536], ["Mg", 0.3315, 0.4483, 0.5613], ["Mg", 0.4097, 0.1829, 0.2492], ["O", 0.8196, 0.6955, 0.8295], ["Mg", 0.0747, 0.1447, 0.407], ["O", 0.1684, 0.1736, 0.7844], ["Mg", 0.763, 0.2168, 0.7286], ["O", 0.571, 0.1972, 0.7166], ["Al", 0.9443, 0.8151, 0.3817], ["Al", 0.6213, 0.6435, 0.3257], ["Al", 0.3455, 0.7596, 0.5276], ["O", 0.3076, 0.0813, 0.5004], ["O", 0.0327, 0.7215, 0.3701], ["O", 0.8605, 0.2048, 0.5814], ["O", 0.6804, 0.4171, 0.6228], ["O", 0.0696, 0.9923, 0.3702], ["Al", 0.7611, 0.3259, 0.4608], ["O", 0.3036, 0.0436, 0.6427], ["Al", 0.9904, 0.7527, 0.8545], ["O", 0.9445, 0.3062, 0.277], ["O", 0.5307, 0.8616, 0.5355], ["Mg", 0.3164, 0.6685, 0.3117], ["O", 0.4639, 0.3688, 0.2271], ["O", 0.784, 0.1742, 0.4692], ["Mg", 0.6409, 0.7545, 0.5626], ["O", 0.2374, 0.2071, 0.8843], ["O", 0.4502, 0.2748, 0.7931], ["Mg", 0.0318, 0.7296, 0.5925], ["O", 0.6303, 0.0845, 0.3349], ["O", 0.4003, 0.8613, 0.2726], ["Mg", 0.0315, 0.2234, 0.6167], ["Al", 0.8749, 0.8845, 0.6543], ["O", 0.9044, 0.8105, 0.4444], ["Mg", 0.6007, 0.8445, 0.681], ["O", 0.9908, 0.5362, 0.5744], ["O", 0.4578, 0.8861, 0.6516], ["O", 0.3677, 0.832, 0.3684], ["Mg", 0.7689, 0.2774, 0.3046], ["Mg", 0.8557, 0.8178, 0.2715], ["Al", 0.7375, 0.1194, 0.3934], ["Al", 0.188, 0.0874, 0.672], ["O", 0.9173, 0.6493, 0.7414], ["Al", 0.5788, 0.4721, 0.59], ["O", 0.6571, 0.6504, 0.2577], ["Mg", 0.6457, 0.4544, 0.2653], ["Al", 0.7399, 0.9138, 0.7677], ["O", 0.9157, 0.7469, 0.6455], ["O", 0.1074, 0.4051, 0.4655], ["O", 0.0757, 0.5113, 0.7569], ["O", 0.6121, 0.315, 0.4911], ["Mg", 0.4611, 0.5385, 0.2296], ["O", 0.3303, 0.6712, 0.8191], ["Al", 0.0204, 0.2038, 0.794], ["O", 0.4073, 0.003, 0.826], ["O", 0.3009, 0.5111, 0.2699], ["O", 0.726, 0.8852, 0.6229], ["O", 0.4905, 0.5591, 0.6145], ["Mg", 0.6769, 0.0268, 0.5885], ["Mg", 0.3212, 0.3756, 0.3227], ["O", 0.6691, 0.5328, 0.4328], ["Mg", 0.3188, 0.1105, 0.8369], ["Al", 0.0319, 0.3997, 0.7055], ["O", 0.1473, 0.2818, 0.5584], ["O", 0.7969, 0.7484, 0.3425], ["H", 0.2606, 0.0057, 0.1841], ["H", 0.4505, 0.8991, 0.2416], ["H", 0.6528, 0.2453, 0.2205], ["H", 0.751, 0.973, 0.2697], ["H", 0.7564, 0.7096, 0.8506], ["H", 0.024, 0.8805, 0.9255], ["H", 0.2677, 0.2474, 0.9174], ["H", 0.1821, 0.2507, 0.87]]}, "definitions": "The barrier for holes is the channel's valence edge less the insulator's, and that for electrons is the insulator's conduction edge less the channel's. By our own rule, the glass's valence edge passes over one filled level for every 20 anions, which in oxides usually puts it 0.2 to 0.7 eV under the highest, and with nitrogen can put it further. Its conduction edge passes over up to as many empty levels that are spread over fewer than ten atoms.", "run_times": ["r²SCAN and HSE06 on the channel in our DFT code, 2 runs (3 to 12 atoms): 8 to 30 s each on 16 vCPUs (AMD EPYC, Intel Xeon).", "melt, quench and vibrations of the glass with PET-MAD, 6 runs (132 atoms): 1,480 to 3,333 s each on 4 vCPUs (AMD EPYC, Intel Xeon).", "r²SCAN relaxation of the glass in our DFT code, 6 runs (132 atoms): 103 to 296 s each on 16 vCPUs (AMD EPYC).", "levels of the glass in our DFT code, once with HSE06 and twice with dielectric-dependent PBE0, 6 runs (132 atoms): 271 to 443 s each on 16 vCPUs (AMD EPYC).", "melt and quench of the film with PET-MAD, 16 runs (155 atoms): 2,309 to 3,369 s each on 4 vCPUs (AMD EPYC).", "relaxation of the sheet on the film with PET-MAD and D3, 16 runs (191 atoms): 580 to 854 s each on 4 vCPUs (AMD EPYC).", "r²SCAN+rVV10 relaxation of the stack in our DFT code, 16 runs (191 atoms): 63 to 221 s each on 16 vCPUs (AMD EPYC, Intel Xeon)."]}